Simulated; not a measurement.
{"formula": "PbNi(SO4)2", "space_group": "C2/m", "property": "orbital make-up of the electronic states", "method": {"name": "r²SCAN+U (U = 2.4 eV on Ni), with Löwdin's projections of the states", "program": "our DFT code", "known_error": "In our tests on eleven compounds of Cr to Ni, VASP's U, which acts on other orbitals than our DFT code's, gave the d states 1 to 9 points more of the valence edge, in one made the lowest empty state another band's, and moved the d states' centre up by up to 0.4 eV and the anion's p down by up to 0.6 in the five where those were compared, while another choice of orbitals often changes a share by 10 to 60% of itself."}, "notes": ["Our DFT code projects the states on free atoms' orbitals, made orthogonal by Löwdin's method, and our own script averages over energy, so counts and shares are approximate.", "A shell's centre is the mean energy of the middle 80% of its filled states, over all its element's atoms, and its marks are the means around their 10% and 90% points. Its count includes its share of the bonds, so a formally empty shell has one too.", "What a shell has below the lowest energy that is counted, as in the 2s bands of N, O and F, is left out, so its count can be short.", "Energies are from the valence-band top, and states are counted down to −12 eV, or −17 for Pb 6s. A shell may have gaps between its marks, so its centre is a mean and needn't be a level. Weight in a distant band can pull a mark far out, and the centre too.", "The U lowers the filled states of the shell that it acts on and raises the empty ones, so these figures depend on its size.", "The shares of the highest filled and the lowest empty state are means over any states that are degenerate with them. Those within 0.3 eV can differ, since a flatter band nearby can outweigh that state.", "The rest of the states lies in shells that aren't named, such as most elements' outer s, or in no orbital, as between the atoms. Most metals' empty p shells aren't projected on, so their neighbours' counts and shares take in part of that weight.", "These states are calculated without spin–orbit coupling, which would split Pb 6p.", "The remaining notes are on the crystal's structure and ground state.", "In our tests on oxides of divalent Mn or Ni, the gap in r²SCAN with a U was mostly too narrow, by up to 1.8 eV.", "With spin–orbit coupling a gap in r²SCAN+U is usually too narrow, so it needn't be nearer the real one than the gap without.", "r²SCAN+U can choose the wrong magnetic order, or give one to a crystal that really has none."], "structure": {"cell": {"a": 8.098, "b": 5.214, "c": 7.424, "beta": 94.11}, "sites": [["Pb", "2a", 0, 0, 0], ["Ni", "2c", 0, 0, 0.5], ["S", "4i", 0.3704, 0, 0.7145], ["O", "4i", 0.245, 0, 0.5648], ["O", "4i", 0.3049, 0, 0.8959], ["O", "8j", 0.0226, 0.2673, 0.2961]], "relaxed_in": "r²SCAN+U (U = 2.4 eV on Ni)", "starting_structure": "a calculated one from the Alexandria database"}, "values": {"filled_shells": {"Pb 6s": {"electrons_per_atom": 2.0, "centre_eV": -5.12, "lower_mark_eV": -7.9, "upper_mark_eV": -1.0}, "Pb 6p": {"electrons_per_atom": 0.7, "centre_eV": -4.34, "lower_mark_eV": -8.6, "upper_mark_eV": -1.6}, "Ni 3d": {"electrons_per_atom": 8.2, "centre_eV": -2.29, "lower_mark_eV": -5.0, "upper_mark_eV": -0.6}, "S 3p": {"electrons_per_atom": 1.2, "centre_eV": -6.38, "lower_mark_eV": -7.3, "upper_mark_eV": -3.4}, "O 2p": {"electrons_per_atom": 4.9, "centre_eV": -3.17, "lower_mark_eV": -7.3, "upper_mark_eV": -0.5}}, "shares_within_0.3_eV_of_the_valence_band_top_percent": {"O 2p": 77, "Ni 3d": 19, "Pb 6s": 3, "the rest": 1}, "shares_within_0.3_eV_of_the_conduction_band_bottom_percent": {"Ni 3d": 82, "O 2p": 6, "Pb 6p": 4, "S 3p": 2, "the rest": 6}, "shares_of_the_highest_filled_state_percent": {"O 2p": 74, "Ni 3d": 22, "Pb 6s": 2, "the rest": 1}, "shares_of_the_lowest_empty_state_percent": {"Ni 3d": 79, "Pb 6p": 8, "O 2p": 4, "S 3p": 2, "the rest": 6}}, "ground_state": {"method": "r²SCAN+U", "program": "our DFT code", "energy_above_hull_meV_per_atom": 7, "magnetic_order": "antiferromagnetic"}, "run_times": {"this_property": ["Our DFT code, r²SCAN+U single point with density of states (24 atoms, 96 k-points, 768-point k-mesh for the density of states, spin-polarised): 79 s on 16 vCPUs (AMD EPYC)."]}}